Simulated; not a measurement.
{"material": "amorphous SiO₂/largely crystalline HfO₂ with an oxide layer of 50% Ba and 50% Pa", "family": "dipole layers between amorphous silica and largely crystalline hafnia", "design": {"dopant": "Ba", "codopant": "Pa", "share": 50}, "added_cations_1e14_per_cm2": {"Ba": 3.63, "Pa": 3.63}, "method": "Learned potentials made this structure. NEP89 quenched the two films, and PET-MAD relaxed them, and then, with every mass set to 25 u, melted the middle of the stack at 5000 K, held it at 3200 K for 4.5 ps, cooled it to 1400 K in 9 ps and then to 100 K, and relaxed it. r²SCAN at 500 eV (PAW, Γ point, dipole correction) then relaxed it for up to 12 steps, towards 0.12 eV/Å. Atoms tagged 0 stayed where the potentials put them, and those tagged 2 moved as one body. The undoped stacks' and crystalline oxides' values were calculated beforehand in the DFT code, with the same PAW files. A threshold shift is the vacuum step of a blank, which is the same stack with a layer of HfO₂, less this stack's.", "check_against_measurements": "This method missed its check: for six elements, differences between mean shifts were 0.32 V off, where 0.25 was allowed and predicting no change gives 0.44. That supports a large change's direction, and not its size. The other quantities are unchecked. No measured shift was compared for Ba. No measured shift was compared for Pa.", "limits": "There is no silicon channel, gate metal or fixed charge, and the layer was put at the interface by hand. The potentials have no explicit long-range electrostatics. PET-MAD's energies favour large dipoles more than r²SCAN's do, so it probably exaggerates differences between layers. The slab's free faces can set its gap. The melt's height is fixed by an assumed volume for each oxide, which the added thickness mostly repeats.", "note": "This is one small glass. Its step scatters from glass to glass by 0.6 to 1.2 V, depending on the layer, so only the mean of many is a prediction. A state's shares are as the DFT code divides it among the atoms, and another division would give other shares.", "zero_of_the_shifts": "The blank only adds HfO₂ to HfO₂, which should shift nothing, yet its vacuum step lies 0.26 ± 0.05 V from that of the stack with no layer, for an unknown cause. So the zero of these shifts is unsure by about that much, and those from the blank were mostly more negative than the measured ones.", "threshold_shift_of_all_cells_V": {"mean": -0.665, "standard_error": 0.073, "cells": 128, "mean_from_the_stack_with_no_layer": -0.401}, "r2SCAN": {"vacuum_step_hafnia_less_silica_eV": -0.609, "slab_gap_eV": 3.451, "highest_filled_state_shares": {"O": 0.85, "Si": 0.0, "Hf": 0.02, "Ba": 0.01, "Pa": 0.12}, "lowest_empty_state_shares": {"O": 0.15, "Si": 0.0, "Hf": 0.03, "Ba": 0.0, "Pa": 0.82}, "threshold_shift_V": -0.681, "largest_force_left_eV_per_angstrom": 0.115, "dopants": {"Ba": {"effective_coordination_number": 5.48, "oxygen_bond_angstrom": 2.734, "share_of_its_oxygens_on_Si": 0.48, "share_of_its_oxygens_on_Hf": 0.33}, "Pa": {"effective_coordination_number": 5.65, "oxygen_bond_angstrom": 2.181, "share_of_its_oxygens_on_Si": 0.1, "share_of_its_oxygens_on_Hf": 0.67}}, "Si_O_Si_bridges": 45, "oxygens_on_one_Si": 6, "O_O_bonds": 0}, "structure_from_the_learned_potentials": {"cell_angstrom": [10.5, 10.5, 30.0], "elements": "O Si O Si O O O Si Si Si Si O O O O O O O Si O O O O O O O O Si Si O O O Si Si Si Si O O O O O Si O Si Si O O Si O O O Si Si Si O O Si O O O O O O O O O O Si Si O O Si O O O Hf Hf O O O O Hf Hf O O Hf O O O Hf Hf O Hf O O O O O O Hf Hf Hf O Hf Hf O O O O O O O O O Hf Hf Hf O O O O Hf Hf O O O Hf O O Hf O Hf Hf O Hf O O O O Hf O O O O Ba O O Ba Pa O O O Pa Pa Ba Pa O O Ba O O O O O O O", "tags": "0001110010001000011100110010001011000011000011100001111111001111101111101221112211222212211111211122221112111111111222212222221111212121221222221111111111111111111111", "positions_angstrom": [[5.39, 8.342, 5.926], [2.246, 3.444, 6.01], [2.34, 6.485, 7.994], [3.568, 8.917, 11.04], [9.021, 5.423, 10.716], [6.09, 9.72, 12.651], [1.194, 2.421, 5.292], [0.856, 8.887, 6.509], [7.562, 4.917, 10.127], [4.861, 2.137, 6.625], [2.404, 6.354, 6.365], [0.125, 1.775, 7.618], [9.674, 9.364, 10.454], [1.341, 10.381, 6.071], [5.27, 7.155, 8.242], [6.27, 3.005, 6.637], [5.158, 4.375, 8.485], [3.002, 3.768, 9.94], [1.818, 0.985, 11.162], [9.802, 7.738, 16.141], [3.773, 2.955, 5.718], [7.704, 4.504, 8.52], [8.662, 10.211, 12.76], [3.237, 4.664, 12.446], [3.962, 6.274, 5.996], [1.108, 8.76, 8.106], [2.461, 8.004, 10.271], [6.443, 4.4, 7.489], [5.823, 9.786, 6.54], [7.312, 9.922, 5.951], [7.433, 0.181, 10.499], [1.628, 7.661, 5.77], [4.232, 4.309, 13.687], [6.22, 2.961, 11.796], [0.986, 2.712, 8.598], [5.941, 8.342, 9.097], [6.418, 5.698, 6.497], [5.719, 9.681, 8.169], [3.073, 10.475, 10.959], [10.35, 8.215, 12.803], [4.353, 1.982, 8.176], [0.433, 1.247, 6.114], [5.031, 0.62, 6.066], [8.786, 10.09, 6.504], [10.03, 9.563, 12.052], [5.019, 8.638, 10.395], [3.746, 8.577, 12.646], [1.553, 7.498, 9.008], [9.752, 8.802, 6.241], [9.444, 0.815, 5.652], [1.853, 4.984, 5.675], [2.353, 3.841, 11.433], [0.016, 5.17, 10.229], [4.953, 9.122, 13.673], [0.683, 0.23, 12.039], [2.146, 2.333, 12.044], [7.248, 0.211, 12.119], [5.107, 2.61, 10.657], [0.121, 3.906, 9.245], [8.699, 10.322, 8.119], [7.527, 8.305, 9.422], [6.513, 5.973, 10.624], [5.666, 3.905, 12.986], [0.38, 6.604, 9.609], [1.393, 1.604, 9.733], [2.088, 3.343, 7.609], [0.984, 4.728, 11.456], [8.368, 9.705, 9.568], [4.407, 3.182, 9.3], [7.474, 3.52, 10.983], [6.769, 1.662, 12.601], [5.295, 6.881, 6.64], [5.012, 4.71, 16.812], [7.868, 0.628, 24.703], [7.54, 9.378, 22.89], [4.796, 5.91, 20.602], [7.509, 0.592, 19.186], [0.963, 7.651, 21.008], [10.309, 0.633, 24.652], [5.012, 9.385, 22.694], [3.417, 2.69, 18.989], [2.233, 4.267, 19.551], [1.178, 4.128, 23.179], [2.617, 4.127, 24.705], [5.059, 7.633, 24.652], [9.014, 5.879, 24.279], [8.902, 4.16, 20.781], [7.868, 4.128, 24.708], [2.291, 2.378, 22.891], [9.978, 2.384, 20.574], [7.373, 7.581, 19.298], [8.713, 9.241, 18.932], [7.464, 4.07, 19.267], [6.162, 0.643, 21.007], [2.618, 0.628, 24.705], [3.069, 0.971, 17.017], [5.78, 7.993, 14.454], [0.927, 0.621, 20.876], [7.54, 2.38, 22.892], [3.763, 5.878, 24.28], [3.764, 9.377, 24.279], [6.428, 4.13, 23.18], [8.722, 5.875, 18.938], [10.025, 5.882, 20.566], [10.024, 9.304, 20.561], [2.29, 9.378, 22.89], [3.652, 4.188, 20.974], [6.144, 7.654, 21.032], [8.621, 2.343, 19.094], [0.918, 4.22, 21.102], [3.643, 7.754, 20.731], [6.166, 4.05, 20.994], [3.658, 0.617, 20.494], [0.904, 5.909, 19.039], [4.822, 2.411, 20.534], [1.177, 0.629, 23.18], [9.014, 2.379, 24.28], [10.309, 4.134, 24.649], [10.263, 2.386, 22.695], [8.881, 7.596, 20.803], [7.869, 7.628, 24.704], [1.178, 7.629, 23.177], [9.014, 9.378, 24.279], [2.618, 7.627, 24.703], [10.262, 9.388, 22.693], [10.262, 5.887, 22.694], [4.836, 9.437, 20.538], [1.357, 9.409, 15.76], [8.906, 0.526, 20.725], [2.199, 7.591, 19.337], [2.29, 5.877, 22.89], [3.184, 9.506, 16.381], [6.428, 7.629, 23.179], [0.739, 9.137, 18.857], [6.427, 0.628, 23.178], [3.397, 5.908, 19.052], [7.541, 5.878, 22.893], [10.309, 7.634, 24.65], [7.278, 7.294, 17.249], [3.763, 2.378, 24.281], [5.013, 2.384, 22.696], [5.058, 4.133, 24.652], [5.059, 0.63, 24.651], [5.012, 5.887, 22.695], [1.374, 2.534, 15.357], [7.722, 4.115, 17.236], [8.022, 0.356, 17.134], [5.593, 2.307, 16.307], [9.808, 9.687, 16.899], [3.684, 3.154, 14.639], [0.028, 4.863, 15.625], [7.43, 5.793, 14.982], [2.08, 0.832, 18.906], [5.473, 6.433, 16.06], [7.606, 7.007, 12.684], [8.891, 5.739, 16.556], [3.265, 9.266, 18.557], [6.182, 5.85, 19.182], [1.477, 6.987, 14.371], [6.125, 2.285, 18.958], [3.55, 7.564, 16.404], [0.354, 0.886, 17.331], [4.287, 5.759, 14.35], [0.873, 2.704, 19.102], [6.157, 9.371, 19.046], [4.296, 10.104, 14.774]]}, "structure_after_r2SCAN": {"cell_angstrom": [10.5, 10.5, 30.0], "elements": "O Si O Si O O O Si Si Si Si O O O O O O O Si O O O O O O O O Si Si O O O Si Si Si Si O O O O O Si O Si Si O O Si O O O Si Si Si O O Si O O O O O O O O O O Si Si O O Si O O O Hf Hf O O O O Hf Hf O O Hf O O O Hf Hf O Hf O O O O O O Hf Hf Hf O Hf Hf O O O O O O O O O Hf Hf Hf O O O O Hf Hf O O O Hf O O Hf O Hf Hf O Hf O O O O Hf O O O O Ba O O Ba Pa O O O Pa Pa Ba Pa O O Ba O O O O O O O", "tags": "0001110010001000011100110010001011000011000011100001111111001111101111101221112211222212211111211122221112111111111222212222221111212121221222221111111111111111111111", "positions_angstrom": [[5.39, 8.342, 5.926], [2.246, 3.444, 6.01], [2.34, 6.485, 7.994], [3.589, 8.944, 11.007], [9.06, 5.364, 10.74], [6.348, 9.537, 12.527], [1.194, 2.421, 5.292], [0.856, 8.887, 6.509], [7.607, 4.858, 10.132], [4.861, 2.137, 6.625], [2.404, 6.354, 6.365], [0.125, 1.775, 7.618], [9.711, 9.362, 10.412], [1.341, 10.381, 6.071], [5.27, 7.155, 8.242], [6.27, 3.005, 6.637], [5.158, 4.375, 8.485], [3.048, 3.806, 9.96], [1.901, 1.01, 11.135], [10.311, 7.725, 15.893], [3.773, 2.955, 5.718], [7.704, 4.504, 8.52], [8.808, 10.366, 12.684], [3.31, 4.666, 12.526], [3.962, 6.274, 5.996], [1.108, 8.76, 8.106], [2.457, 8.029, 10.272], [6.443, 4.4, 7.489], [5.823, 9.786, 6.54], [7.312, 9.922, 5.951], [7.49, 0.23, 10.449], [1.628, 7.661, 5.77], [4.392, 4.289, 13.714], [6.265, 2.937, 11.767], [0.986, 2.712, 8.598], [5.941, 8.342, 9.097], [6.418, 5.698, 6.497], [5.719, 9.681, 8.169], [3.164, 10.514, 10.908], [10.384, 8.221, 12.736], [4.353, 1.982, 8.176], [0.433, 1.247, 6.114], [5.031, 0.62, 6.066], [8.786, 10.09, 6.504], [10.109, 9.581, 11.996], [5.025, 8.628, 10.377], [3.84, 8.605, 12.603], [1.553, 7.498, 9.008], [9.752, 8.802, 6.241], [9.444, 0.815, 5.652], [1.853, 4.984, 5.675], [2.434, 3.875, 11.467], [0.058, 5.164, 10.24], [5.164, 9.039, 13.534], [0.799, 0.199, 11.982], [2.205, 2.352, 12.032], [7.351, 0.217, 12.063], [5.129, 2.6, 10.651], [0.121, 3.906, 9.245], [8.699, 10.322, 8.119], [7.527, 8.311, 9.431], [6.554, 5.905, 10.627], [5.802, 3.983, 12.908], [0.378, 6.606, 9.608], [1.449, 1.621, 9.713], [2.088, 3.343, 7.609], [1.071, 4.773, 11.448], [8.39, 9.702, 9.558], [4.422, 3.182, 9.303], [7.536, 3.422, 10.928], [6.725, 1.602, 12.59], [5.295, 6.881, 6.64], [5.564, 4.508, 16.602], [8.584, 0.666, 24.362], [8.256, 9.416, 22.548], [5.488, 5.925, 20.277], [8.181, 0.637, 18.889], [1.669, 7.682, 20.628], [11.025, 0.671, 24.311], [5.727, 9.423, 22.352], [4.097, 2.659, 18.696], [2.94, 4.275, 19.229], [1.894, 4.166, 22.837], [3.333, 4.165, 24.364], [5.774, 7.671, 24.31], [9.73, 5.916, 23.937], [9.609, 4.228, 20.421], [8.584, 4.166, 24.366], [3.007, 2.416, 22.549], [10.659, 2.432, 20.247], [8.031, 7.626, 18.993], [9.396, 9.244, 18.605], [8.141, 4.087, 18.95], [6.872, 0.684, 20.674], [3.334, 0.665, 24.363], [3.571, 0.973, 16.738], [5.805, 7.836, 14.356], [1.615, 0.654, 20.576], [8.256, 2.418, 22.55], [4.478, 5.916, 23.938], [4.479, 9.415, 23.937], [7.144, 4.168, 22.838], [9.398, 5.937, 18.54], [10.754, 5.938, 20.203], [10.751, 9.295, 20.227], [3.006, 9.416, 22.549], [4.347, 4.207, 20.658], [6.841, 7.669, 20.696], [9.296, 2.385, 18.79], [1.618, 4.256, 20.761], [4.351, 7.744, 20.304], [6.873, 4.085, 20.662], [4.346, 0.691, 20.311], [1.642, 5.916, 18.688], [5.52, 2.433, 20.232], [1.893, 0.666, 22.838], [9.73, 2.417, 23.939], [11.025, 4.172, 24.307], [10.979, 2.423, 22.353], [9.574, 7.618, 20.466], [8.585, 7.666, 24.363], [1.894, 7.666, 22.835], [9.729, 9.416, 23.938], [3.334, 7.665, 24.361], [10.978, 9.426, 22.352], [10.978, 5.925, 22.352], [5.482, 9.48, 20.208], [1.859, 9.489, 15.394], [9.631, 0.544, 20.374], [2.978, 7.583, 18.821], [3.006, 5.915, 22.549], [3.625, 9.557, 16.157], [7.144, 7.666, 22.837], [1.465, 9.161, 18.47], [7.143, 0.666, 22.837], [4.152, 5.855, 18.682], [8.257, 5.916, 22.551], [11.025, 7.671, 24.308], [7.705, 7.324, 16.948], [4.479, 2.415, 23.939], [5.729, 2.422, 22.355], [5.774, 4.17, 24.31], [5.775, 0.668, 24.309], [5.728, 5.925, 22.354], [1.647, 2.59, 15.307], [8.358, 4.084, 16.918], [8.604, 0.395, 16.838], [6.111, 2.153, 16.02], [10.399, 9.694, 16.646], [3.977, 3.012, 14.552], [0.409, 4.953, 15.224], [7.568, 5.782, 14.874], [2.774, 0.857, 18.707], [5.78, 6.338, 16.108], [7.742, 6.976, 12.618], [9.288, 5.792, 16.22], [4.02, 9.472, 18.394], [6.844, 5.863, 18.829], [1.804, 6.983, 14.142], [6.804, 2.307, 18.639], [3.727, 7.597, 16.664], [0.902, 0.849, 17.163], [4.377, 5.673, 14.515], [1.558, 2.741, 18.767], [6.842, 9.405, 18.752], [4.73, 10.159, 14.598]]}, "run_times": ["melt and quench of 2 cells with the learned potential PET-MAD, 64 runs (166 atoms): 2,533 to 7,048 s each on 4 vCPUs (AMD EPYC, Intel Xeon).", "r²SCAN relaxation, 128 runs (166 atoms): 292 to 1,799 s each on 16 vCPUs (AMD EPYC, Intel Xeon).", "HSE06 single point, 4 runs (166 atoms): 450 to 884 s each on 16 vCPUs (AMD EPYC, Intel Xeon)."]}